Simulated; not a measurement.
{"formula": "Sb", "space_group": "Imm2", "property": "band gap", "method": {"name": "HSE06, without phonons or spin–orbit coupling, but for the values that name the coupling", "program": "dft", "known_error": "In our tests HSE06 closed several narrow gaps, of up to 0.3 eV, and an optical one of 0.75 eV. A zero can also be false where the real crystal has a lower symmetry."}, "caution": "The crystal's structure or ground state is in some doubt; see the notes after the results.", "values": {"band_gap_eV": 0.0, "band_gap_with_spin_orbit_eV": 0.0}, "measured": ["Measured on Sb (amorphous): band gap 0.1 eV."], "structure": {"cell": {"a": 4.146, "b": 15.279, "c": 6.4}, "sites": [["Sb", "2a", 0, 0, 0], ["Sb", "2b", 0, 0.5, 0.189], ["Sb", "4d", 0, 0.1696, 0.4815], ["Sb", "4d", 0, 0.2008, 0.9218]], "relaxed_in": "r²SCAN+rVV10", "starting_structure": "a calculated one from the Alexandria database"}, "ground_state": {"method": "r²SCAN+rVV10", "program": "dft", "energy_above_hull_meV_per_atom": 143, "band_gap_eV": 0.0, "band_gap_with_spin_orbit_eV": 0.0, "magnetic_order": "none"}, "notes_on_the_results": {"notes": ["When HSE06 is made self-consistent with spin–orbit coupling, there is still no gap.", "The remaining notes are on the crystal's structure and ground state.", "Another structure of this formula, a measured one (COD 9009655) in space group R-3m, whose strongest bonds, judged by their lengths, form layers, lies 143 meV per atom below the crystal."]}, "run_times": {"this_property": ["HSE06 single point with band energies (6 atoms, 135 k-points, bands at 6 k-points): 98 s on 16 vCPUs (Intel Xeon).", "r²SCAN+SOC single point with band energies (6 atoms, 160 k-points, with a search for the band edges over many further k-points): 17 s on 16 vCPUs (Intel Xeon).", "HSE06+SOC single point with band energies (6 atoms, 135 k-points, bands at 3 k-points): 3.3 min on 32 vCPUs (Intel Xeon).", "r²SCAN single point, 2 runs (6 atoms): 9 s (48 k-points) and 25 s (480 k-points) on 4 vCPUs (Intel Xeon).", "r²SCAN single point with band energies (6 atoms, 240 k-points, bands at 210 k-points): 11 s on 16 vCPUs (Intel Xeon).", "Together these used 2.4 vCPU-hours."]}}